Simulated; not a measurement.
{"material": "amorphous Zr₀.₇Ca₀.₃O₁.₇ on Si₃Ge", "family": "amorphous insulators on silicon, germanium and other cubic channels", "design": {"channel": "Si3Ge", "host": "Zr", "guest": "Ca", "share": 0.3, "nitrogen": 0}, "what": "one cell of amorphous Zr₀.₇Ca₀.₃O₁.₇", "formula": "Ca11Zr26O63", "method": "Quenched from the melt with the learned potential PET-MAD, which also gave the vibrations, and relaxed with its cell in r²SCAN (our DFT code). The gap with vibrations is from one snapshot, so its difference from the gap at rest is noisy. A gap is at Γ. It passes over one filled level for every 20 anions, and up to as many empty ones that are spread over fewer than ten atoms. The optical permittivity is from r²SCAN in VASP.", "check_against_measurements": {"summary": "This method failed its check, against internal photoemission from one group on 12 channels and photoemission from seven groups on silicon. Between channels, a change in the insulator's conduction edge over the channel's valence edge was 0.68 eV off (root mean square), where 0.5 was allowed and predicting no change gives 0.70. A change of insulator was 0.69 eV off for electrons, against 0.64, and 0.87 for holes, against 0.92. Without silica, both were about twice as far off as predicting no change. Against internal photoemission, the conduction edges of insulators other than silica lay 0.5 eV too low on silicon, on average, and 0.5 eV too high on germanium. Barriers for holes were 0.7 eV too high on average, and Al₂O₃'s and HfO₂'s on silicon 0.9 to 2.3 eV too high. Nine of the alloy channels weren't compared, SiGe among them. The channel's gap, which the barrier for electrons subtracts, is unchecked, as are the density, the permittivity and the bonds.", "properties": {}}, "caveats": ["By our own rule, a cell is partly crystallised if its cations' strongest Bragg peak is over half a perfect crystal's. Glassy ones have 0.15 to 0.4 of it, and some lie between.", "The hybrid's gaps of these glasses can miss those of real films by about 2 eV either way. Silica's is 9.9 eV against a measured 8.9 (Afanas'ev and Stesmans, 2000)."], "quench_ps": 13.8, "partly_crystallised": false, "density_g_cm3": 4.345, "optical_permittivity_zz": 3.853, "gap_ev": {"r2scan": 4.471, "hse06": 5.523, "dielectric_dependent_pbe0": 6.372, "dielectric_dependent_pbe0_with_vibrations": 6.192}, "cations": {"Ca": {"anions_around": 5.909, "median_bond_angstrom": 2.374}, "Zr": {"anions_around": 6.077, "median_bond_angstrom": 2.105}}, "largest_force_left_ev_angstrom": 0.019, "structure_from_learned_potential": {"lattice_angstrom": [[11.359, 0.0, 0.0], [0.0, 11.359, 0.0], [0.0, 0.0, 11.359]], "sites_fractional": [["Ca", 0.3941, 0.633, 0.871], ["Ca", 0.4349, 0.8091, 0.5684], ["Ca", 0.6954, 0.4625, 0.9428], ["Zr", 0.9496, 0.7032, 0.0161], ["Zr", 0.2376, 0.8728, 0.9625], ["O", 0.0281, 0.8181, 0.523], ["O", 0.3385, 0.6007, 0.1814], ["Zr", 0.2029, 0.198, 0.4857], ["O", 0.1582, 0.6241, 0.3727], ["O", 0.2337, 0.087, 0.6272], ["O", 0.7955, 0.3798, 0.3049], ["O", 0.8683, 0.5669, 0.9351], ["O", 0.4117, 0.3861, 0.3193], ["Ca", 0.6816, 0.0047, 0.6109], ["O", 0.1053, 0.2166, 0.925], ["O", 0.8113, 0.7715, 0.3288], ["O", 0.1462, 0.195, 0.1534], ["O", 0.1604, 0.3688, 0.377], ["Zr", 0.4999, 0.2853, 0.432], ["O", 0.5126, 0.1098, 0.8734], ["Zr", 0.6439, 0.6485, 0.6317], ["O", 0.8557, 0.8475, 0.0113], ["Ca", 0.3846, 0.5805, 0.3892], ["O", 0.7953, 0.299, 0.5951], ["Zr", 0.7187, 0.253, 0.1967], ["O", 0.5307, 0.7198, 0.742], ["Zr", 0.7808, 0.4322, 0.4654], ["Zr", 0.902, 0.5804, 0.7565], ["O", 0.2477, 0.7558, 0.5766], ["O", 0.3976, 0.8073, 0.9909], ["O", 0.1507, 0.3382, 0.615], ["O", 0.148, 0.4503, 0.1399], ["O", 0.073, 0.9842, 0.9358], ["O", 0.5671, 0.5796, 0.2628], ["O", 0.8148, 0.7058, 0.6625], ["Zr", 0.6393, 0.7147, 0.3505], ["Zr", 0.9991, 0.0104, 0.5567], ["O", 0.4839, 0.9666, 0.6665], ["O", 0.6032, 0.401, 0.5117], ["O", 0.1311, 0.722, 0.0249], ["Zr", 0.1318, 0.5009, 0.5083], ["O", 0.3717, 0.2505, 0.5571], ["O", 0.363, 0.8007, 0.381], ["O", 0.5287, 0.5524, 0.9909], ["O", 0.2995, 0.0073, 0.8533], ["Zr", 0.9021, 0.9316, 0.8406], ["Zr", 0.1675, 0.0283, 0.2351], ["Zr", 0.8462, 0.8003, 0.5001], ["O", 0.0753, 0.9352, 0.7196], ["O", 0.2556, 0.4916, 0.8302], ["Zr", 0.2542, 0.3231, 0.2241], ["O", 0.8712, 0.0926, 0.9226], ["O", 0.7273, 0.5052, 0.7227], ["Ca", 0.5166, 0.8933, 0.8499], ["O", 0.8593, 0.977, 0.4525], ["O", 0.9911, 0.1368, 0.7074], ["O", 0.9683, 0.4115, 0.774], ["O", 0.7585, 0.6035, 0.4696], ["O", 0.6154, 0.2013, 0.335], ["Zr", 0.6402, 0.3337, 0.6942], ["Zr", 0.6876, 0.1176, 0.9237], ["Zr", 0.4822, 0.4828, 0.1373], ["O", 0.6644, 0.8201, 0.525], ["O", 0.0001, 0.018, 0.1779], ["O", 0.1745, 0.8242, 0.2341], ["O", 0.9777, 0.7432, 0.8308], ["Ca", 0.9778, 0.4128, 0.2388], ["Zr", 0.1623, 0.6367, 0.1826], ["Zr", 0.414, 0.1199, 0.7016], ["Zr", 0.317, 0.395, 0.7045], ["O", 0.7022, 0.2806, 0.8517], ["O", 0.6282, 0.3644, 0.1074], ["O", 0.3708, 0.3376, 0.0916], ["O", 0.0253, 0.1802, 0.4904], ["O", 0.3016, 0.2337, 0.7975], ["O", 0.8616, 0.9354, 0.6648], ["O", 0.0533, 0.5997, 0.6484], ["O", 0.7079, 0.9654, 0.8337], ["O", 0.5738, 0.1821, 0.6278], ["Zr", 0.9694, 0.2978, 0.6384], ["Ca", 0.7879, 0.9245, 0.2007], ["Ca", 0.413, 0.8296, 0.189], ["Zr", 0.1896, 0.8092, 0.4149], ["O", 0.285, 0.1656, 0.3288], ["O", 0.4905, 0.415, 0.7391], ["O", 0.8911, 0.2656, 0.1206], ["O", 0.2448, 0.7665, 0.8186], ["O", 0.2995, 0.5041, 0.5588], ["O", 0.6019, 0.8433, 0.2414], ["Zr", 0.995, 0.1394, 0.0459], ["Ca", 0.3527, 0.1637, 0.9881], ["O", 0.2882, 0.9924, 0.109], ["Ca", 0.1127, 0.4121, 0.9324], ["O", 0.9576, 0.4339, 0.4989], ["Zr", 0.1491, 0.0955, 0.7969], ["Zr", 0.122, 0.7634, 0.6973], ["O", 0.9802, 0.6128, 0.1675], ["O", 0.1487, 0.9915, 0.4164], ["O", 0.6958, 0.1003, 0.1005], ["O", 0.5301, 0.6479, 0.496]]}, "structure_after_r2scan": {"lattice_angstrom": [[11.393, 0.126, 0.078], [0.126, 11.327, 0.05], [0.078, 0.05, 11.317]], "sites_fractional": [["Ca", 0.3952, 0.6271, 0.8692], ["Ca", 0.4308, 0.8145, 0.5667], ["Ca", 0.7042, 0.4604, 0.9502], ["Zr", 0.9514, 0.705, 0.0156], ["Zr", 0.2395, 0.8707, 0.9608], ["O", 0.0262, 0.8157, 0.522], ["O", 0.3382, 0.5983, 0.1801], ["Zr", 0.2021, 0.1964, 0.4844], ["O", 0.1574, 0.622, 0.3721], ["O", 0.2383, 0.0851, 0.6262], ["O", 0.7999, 0.38, 0.3073], ["O", 0.8729, 0.567, 0.937], ["O", 0.4141, 0.3834, 0.3214], ["Ca", 0.6829, 0.0108, 0.6], ["O", 0.0999, 0.2187, 0.9163], ["O", 0.8133, 0.7702, 0.3273], ["O", 0.1547, 0.1938, 0.1423], ["O", 0.1603, 0.3654, 0.3774], ["Zr", 0.5064, 0.2884, 0.4401], ["O", 0.5125, 0.1086, 0.8736], ["Zr", 0.6428, 0.6517, 0.6318], ["O", 0.8589, 0.8519, 0.015], ["Ca", 0.3871, 0.5806, 0.3924], ["O", 0.7932, 0.2997, 0.599], ["Zr", 0.725, 0.2523, 0.203], ["O", 0.5267, 0.7218, 0.7409], ["Zr", 0.7809, 0.4331, 0.4673], ["Zr", 0.9003, 0.582, 0.7564], ["O", 0.2475, 0.7522, 0.5744], ["O", 0.3992, 0.8019, 0.9866], ["O", 0.1477, 0.3357, 0.6169], ["O", 0.1505, 0.4485, 0.1397], ["O", 0.074, 0.9847, 0.9332], ["O", 0.5646, 0.5849, 0.2623], ["O", 0.8112, 0.7082, 0.664], ["Zr", 0.6408, 0.7166, 0.3503], ["Zr", 0.9959, 0.0088, 0.5543], ["O", 0.4897, 0.9694, 0.6626], ["O", 0.6033, 0.4093, 0.5144], ["O", 0.1315, 0.7223, 0.0243], ["Zr", 0.1296, 0.4987, 0.5078], ["O", 0.3688, 0.2495, 0.5535], ["O", 0.361, 0.8016, 0.3783], ["O", 0.5311, 0.5474, 0.9907], ["O", 0.3008, 0.0047, 0.8509], ["Zr", 0.9009, 0.9355, 0.8399], ["Zr", 0.1698, 0.0288, 0.2332], ["Zr", 0.8457, 0.7991, 0.4988], ["O", 0.077, 0.9339, 0.7153], ["O", 0.2476, 0.4908, 0.8316], ["Zr", 0.2575, 0.3204, 0.2229], ["O", 0.8691, 0.0961, 0.9237], ["O", 0.7239, 0.507, 0.7269], ["Ca", 0.5199, 0.8927, 0.8486], ["O", 0.8574, 0.9776, 0.4492], ["O", 0.9885, 0.133, 0.7082], ["O", 0.9626, 0.4106, 0.7749], ["O", 0.7597, 0.6058, 0.4717], ["O", 0.6237, 0.2006, 0.3448], ["Zr", 0.6367, 0.339, 0.6993], ["Zr", 0.6851, 0.1173, 0.9286], ["Zr", 0.484, 0.4805, 0.1399], ["O", 0.6641, 0.8233, 0.5218], ["O", 0.0027, 0.0235, 0.1799], ["O", 0.1727, 0.8223, 0.2332], ["O", 0.9754, 0.7447, 0.8294], ["Ca", 0.9807, 0.4131, 0.2397], ["Zr", 0.1624, 0.6358, 0.1823], ["Zr", 0.4141, 0.1207, 0.6994], ["Zr", 0.3107, 0.3941, 0.706], ["O", 0.6961, 0.2819, 0.856], ["O", 0.6339, 0.3659, 0.1158], ["O", 0.3777, 0.3341, 0.0932], ["O", 0.0247, 0.1805, 0.4914], ["O", 0.3013, 0.2319, 0.7975], ["O", 0.8594, 0.9381, 0.6635], ["O", 0.052, 0.5984, 0.649], ["O", 0.7106, 0.9649, 0.8396], ["O", 0.5723, 0.1904, 0.6246], ["Zr", 0.9666, 0.2961, 0.6408], ["Ca", 0.7901, 0.9272, 0.2039], ["Ca", 0.417, 0.8212, 0.1854], ["Zr", 0.1876, 0.8075, 0.413], ["O", 0.2805, 0.1601, 0.3253], ["O", 0.4825, 0.4187, 0.7368], ["O", 0.8944, 0.2691, 0.1191], ["O", 0.2437, 0.7631, 0.8176], ["O", 0.2958, 0.5011, 0.5579], ["O", 0.603, 0.8456, 0.2413], ["Zr", 0.9963, 0.14, 0.0421], ["Ca", 0.3489, 0.1622, 0.9883], ["O", 0.2896, 0.9862, 0.1061], ["Ca", 0.1013, 0.4144, 0.9341], ["O", 0.9561, 0.4345, 0.5018], ["Zr", 0.1496, 0.0933, 0.7935], ["Zr", 0.1221, 0.7607, 0.6972], ["O", 0.9818, 0.6121, 0.1668], ["O", 0.1465, 0.9902, 0.4164], ["O", 0.6983, 0.1016, 0.1059], ["O", 0.5298, 0.6537, 0.496]]}, "run_times": ["r²SCAN and HSE06 on the channel's crystal in our DFT code (8 atoms): 120 s on 16 vCPUs (Intel Xeon).", "melt, quench and vibrations of the glass with PET-MAD, 6 runs (100 atoms): 851 to 1,569 s each on 4 vCPUs (AMD EPYC, Intel Xeon).", "r²SCAN relaxation of the glass in our DFT code, 6 runs (100 atoms): 178 to 319 s each on 16 vCPUs (Intel Xeon).", "levels of the glass in our DFT code, once with HSE06 and twice with dielectric-dependent PBE0, 6 runs (100 atoms): 159 to 782 s each on 16 vCPUs (AMD EPYC, Intel Xeon).", "melt and quench of the insulator on the channel with PET-MAD, 10 runs (220 atoms): 408 to 1,580 s each on 16 vCPUs (AMD EPYC, Intel Xeon).", "r²SCAN relaxation of the stack in our DFT code, 10 runs (220 atoms): 159 to 404 s each on 16 vCPUs (AMD EPYC, Intel Xeon)."]}